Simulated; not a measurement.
{"property": "formation energy and charge levels of a defect in a 2D semiconductor or insulator", "host": "monolayer phosphorene (black phosphorus)", "formula": "P", "defect": "an adatom of Ni", "symbol": "Ni_ad", "series": ["Adatoms on monolayer phosphorene, with what is put in changing", "Monolayers with Ni as an adatom, with the host changing"], "method": "Plane-wave PAW DFT in our DFT code, on a free-standing monolayer that repeats only in its plane, with no symmetry and no vibrations. r²SCAN+rVV10 made 106 rough relaxations in a cell of 48 sites at one k-point, from different sites, remade bonds, random moves and net spins, and from the lowest neutral shapes among 120 relaxations in the learned potential PET-MAD and in another. r²SCAN+rVV10 relaxed the lowest few at each charge in the main cell of 144 sites at Γ, and HSE06, which has no dispersion here, relaxed the lowest few of those, and each charge's shape at the next. r²SCAN+rVV10 also tried HSE06's lowest. rev-vdW-DF2 relaxed only r²SCAN+rVV10's lowest, or failing that HSE06's. Each of these three functionals has its own lattice, which is held. Forces were brought under 0.025 eV/Å. The charges from −2 to +2 were tried. The screened hybrid is a single point on HSE06's structure. It is r²SCAN with a share of exact exchange that follows the sheet's calculated screening, from 7% at short range to 100% at long range. Spin–orbit coupling is only in the values that name it, which are single points with any moment along the normal. Each listed charge's lowest state in the main cell was tested by our DFT code's search for lower electronic states. A charged cell is corrected to a lone defect by our own form of the dielectric-slab correction (after Komsa and others, Phys. Rev. X 4, 031044), with r²SCAN+rVV10's static polarisabilities and the far atoms' potentials. The large cell has 256 sites. VASP 6.6.1 repeated r²SCAN+rVV10's structures as single points.", "lab_check_and_known_error": "This kind missed its lab check for levels, sites and ionisation energies, and passed it for the type of doping. The levels were measured by tunnelling in Mo and W dichalcogenides on substrates, while these sheets are free, and are themselves uncertain by 0.1 to 0.35 eV. With spin–orbit shifts added, HSE06's one-electron levels missed 21 measured depths by 0.30 eV on average (14% of the gap, against a mark of 10%), mostly by being shallower, and ordered 87% of clearly different pairs rightly. Its charge transition levels missed 12 by 0.29 eV (15%), the screened hybrid's by 0.27 (14%), and both ordered only 55% rightly. HSE06 had the measured type of doping in 24 of 26 cases, and the site, shape or spin in 10 of 14, some of them measured on thicker crystals, and two hosts' ionisation energies missed by 3% on average. Before doubtful measurements were set aside those were 25 of 29, 10 of 15 and, for three hosts, 6%. No formation energy was checked against a measurement. In r²SCAN+rVV10, and mostly in Mo and W dichalcogenides, a cell about twice as large moved formation energies and levels by 0.02 eV on average (under 1% of the mean energy or gap), though a shallow carrier's can move by 0.2. In that functional VASP repeated 49 formation energies to 0.02 eV on average (0.7% of their mean size), and 99 levels to under 0.01 eV (0.3% of the gap). In 59 cases from across this kind, a search with three times the starts found an HSE06 state that was over 0.1 eV lower (4% of a typical gap) at 10 of 195 charges, by up to 0.85 eV, though at none in a Mo or W dichalcogenide.", "definitions": "A defect counts as named while its guests stay near their sites and no other atom leaves its own by most of a bond. Other defects of the same atoms, such as swaps, weren't searched in full. Charge transition levels are thermodynamic, between the lowest shapes and spins found at each charge, and include the weakly screened energy of charging a sheet in vacuum. Of the band gaps, only the screened hybrid's and G₀W₀'s have that energy too, so a level just beyond another method's edge (a negative depth) can be inside a free sheet's gap. The screened hybrid's depths can be a few tenths of an eV too large, as its gap is mostly wider than G₀W₀'s and lacks spin–orbit coupling. A substrate or a dielectric would narrow the gap, and make donors and acceptors shallower. A carrier spreads over the cell if its mean weight on the outer half of the atoms is over 60% of that on all. A charge that is only such a carrier isn't counted, and a method that doesn't hold a charge has no value for its levels. A defect that is positive at mid-gap acts as a donor, and one that is negative as an acceptor, while a neutral one may still be a deep trap. There two charges are given where a level lies within 0.1 eV, and a neutral defect's spread carrier counts as given up. The screening length is 2π times the in-plane polarisability. One-electron levels are Kohn–Sham eigenvalues above that method's valence band, aligned by the far atoms with no charge correction. They're among the ten bands on either side of the last filled one, less those that spread over the cell. Without spin or spin–orbit coupling each holds two electrons. HSE06's solid reservoirs have r²SCAN+rVV10's cells, which are scaled to its own minimum unless they hold layers, chains or molecules. In a limit that is rich in one of the host's elements, the monolayer sets the other's, and no further compound is considered. A method in which the monolayer is unstable against its elements has no such limits. Heights count from the bent sheet, and nearest atoms are in Å from the defect's middle, with z along the normal. Moments are Hirshfeld's. A small v is a vacancy.", "notes": ["The functionals differ over magnetic metals, and HSE06 suits them least, so formation energies from metallic Ni are less sure, though the levels don't rest on that. In HSE06, r²SCAN+rVV10 and rev-vdW-DF2 that metal has 0.9, 0.7 and 0.6 μB, and a cohesion of 3.4, 4.8 and 4.9 eV an atom.", "In HSE06 the level to the charge +2 lies well inside the valence band, and isn't listed.", "In HSE06 the level to the charge -2 lies well inside the conduction band, and isn't listed."], "host_values": {"lattice_constants_Å": {"HSE06": [3.284, 4.583], "r²SCAN+rVV10": [3.288, 4.587], "rev-vdW-DF2": [3.309, 4.541]}, "bonds_in_HSE06_Å": {"P–P": [2.2, 2.23]}, "band_gap_eV": {"HSE06": 1.6, "screened hybrid": 2.15, "r²SCAN+rVV10": 1.03, "rev-vdW-DF2": 0.78, "r²SCAN+rVV10 with spin–orbit coupling": 1.03, "G₀W₀ from r²SCAN, on HSE06's structure": 2.18}, "valence_band_from_the_vacuum_eV": {"HSE06": -5.46, "screened hybrid": -5.76, "r²SCAN+rVV10": -5.2, "rev-vdW-DF2": -5.16, "r²SCAN+rVV10 with spin–orbit coupling": -5.2}, "static_screening_length_in_r²SCAN+rVV10_Å": 32.4}, "formation_energy_when_neutral_eV": {"from fcc Ni": {"HSE06": 0.68, "r²SCAN+rVV10": 0.89, "rev-vdW-DF2": 0.74, "r²SCAN+rVV10 in the large cell": 0.89, "r²SCAN+rVV10 in VASP": 0.91}}, "energy_released_as_the_free_neutral_atom_joins_the_sheet_eV": {"HSE06": 2.69, "r²SCAN+rVV10": 3.96, "rev-vdW-DF2": 4.13, "r²SCAN+rVV10 in the large cell": 3.96}, "charge_with_the_Fermi_level_at_mid_gap": {"HSE06": "0", "screened hybrid": "0", "r²SCAN+rVV10": "0", "rev-vdW-DF2": "0"}, "charges_stable_within_the_gap": {"HSE06": [1, 0], "screened hybrid": [1, 0]}, "charge_transition_levels": [{"transition": "(+1/0)", "from_the_vacuum_eV": {"HSE06": -5.15, "screened hybrid": -5.54, "r²SCAN+rVV10": -5.49, "r²SCAN+rVV10 with spin–orbit coupling": -5.49, "r²SCAN+rVV10 in the large cell": -5.48, "r²SCAN+rVV10 in VASP": -5.49}, "above_the_valence_band_eV": {"HSE06": 0.31, "screened hybrid": 0.22, "r²SCAN+rVV10": -0.29, "r²SCAN+rVV10 with spin–orbit coupling": -0.29, "r²SCAN+rVV10 in the large cell": -0.28}, "below_the_conduction_band_eV": {"HSE06": 1.29, "screened hybrid": 1.93, "r²SCAN+rVV10": 1.33, "r²SCAN+rVV10 with spin–orbit coupling": 1.33, "r²SCAN+rVV10 in the large cell": 1.32}}, {"transition": "(0/-1)", "caution": "Some of these results are doubtful; see the notes after them.", "from_the_vacuum_eV": {"HSE06": -3.51, "screened hybrid": -3.42, "r²SCAN+rVV10": -3.56, "rev-vdW-DF2": -3.72, "r²SCAN+rVV10 with spin–orbit coupling": -3.56, "r²SCAN+rVV10 in the large cell": -3.55}, "above_the_valence_band_eV": {"HSE06": 1.95, "screened hybrid": 2.34, "r²SCAN+rVV10": 1.63, "rev-vdW-DF2": 1.43, "r²SCAN+rVV10 with spin–orbit coupling": 1.63, "r²SCAN+rVV10 in the large cell": 1.65}, "below_the_conduction_band_eV": {"HSE06": -0.35, "screened hybrid": -0.19, "r²SCAN+rVV10": -0.6, "rev-vdW-DF2": -0.65, "r²SCAN+rVV10 with spin–orbit coupling": -0.6, "r²SCAN+rVV10 in the large cell": -0.61}, "notes_on_the_results": {"caution": ["At the charge -1 the carrier is lower when spread over the cell in HSE06 and r²SCAN+rVV10, where a higher state that holds it is counted. At the charge -1 the same atoms were 0.2 eV lower as another defect, in r²SCAN+rVV10's rough search, which isn't counted."]}}], "agreement_of_the_methods": "HSE06, r²SCAN+rVV10 and rev-vdW-DF2 agree on the sign of the formation energy from the elements, and span 0.21 eV, or 24% of the largest. HSE06, screened hybrid, r²SCAN+rVV10 and rev-vdW-DF2 agree on its charge at mid-gap. From the vacuum, the 3 functionals' (+1/0) levels span 0.39 eV, or 24% of HSE06's gap. From the vacuum, the 4 functionals' (0/-1) levels span 0.30 eV, or 19% of HSE06's gap.", "states": [{"charge": 1, "method": "HSE06", "net_spin_μB": 1, "structure": "One Ni lies 1.09 Å beyond the sheet's outer plane of atoms, in a hollow, with 3 P at 2.24 and 2.31 (×2) Å. The sheet bends by 0.2 Å across the cell.", "largest_moments_μB": ["Ni 0.91"], "Bader_charges_e": ["Ni +0.44"], "one_electron_levels_in_the_gap_eV": {"HSE06": ["1.37: up, empty, 88% on P, 12% on Ni", "1.55: up, empty, 96% on P", "1.37: down, empty, 81% on P, 19% on Ni", "1.52: down, empty, 76% on P, 24% on Ni"], "r²SCAN+rVV10 with spin–orbit coupling": ["0.09: empty", "0.93 (×2): empty"]}, "charge_correction_eV": 0.63, "nearest_atoms": ["Ni 0.00 0.00 1.96", "P 0.00 1.90 0.76", "P 1.57 -1.25 0.82", "P -1.57 -1.25 0.82", "P 0.00 -2.79 0.82"]}, {"charge": 0, "method": "HSE06", "net_spin_μB": 0, "structure": "One Ni lies 0.98 Å beyond the sheet's outer plane of atoms, in a hollow, with 3 P at 2.10 and 2.18 (×2) Å. The sheet bends by 0.2 Å across the cell.", "Bader_charges_e": ["Ni +0.08"], "one_electron_levels_in_the_gap_eV": {"HSE06": [], "r²SCAN+rVV10 with spin–orbit coupling": []}, "nearest_atoms": ["Ni 0.00 0.00 1.87", "P 0.00 1.83 0.84", "P 1.51 -1.20 0.86", "P -1.51 -1.20 0.86", "P 0.00 -2.78 0.80", "P 0.00 1.10 -1.28"], "next_states_found": [{"higher_by_eV": {"HSE06": 0.41}, "net_spin_μB": 0, "structure": "One Ni lies 0.26 Å beyond the sheet's outer plane of atoms, in a hollow, with 4 P at 2.05, 2.19 and 2.30 (×2) Å. Of the host's atoms, these have drawn apart: P–P from 2.23 to 2.72 Å. The sheet bends by 0.3 Å across the cell."}, {"higher_by_eV": {"HSE06": 0.62}, "net_spin_μB": 2, "structure": "One Ni lies 1.17 Å beyond the sheet's outer plane of atoms, in a hollow, with 3 P at 2.23 and 2.30 (×2) Å. The sheet bends by 0.2 Å across the cell."}]}, {"charge": -1, "method": "HSE06", "net_spin_μB": 1, "structure": "One P lies 0.98 Å outwards and 0.65 Å sideways from a site of P, with 1 Ni at 2.20 Å and 2 P at 2.20 Å. From it, that site's other neighbours are 1 P at 3.42 Å. One Ni lies 0.37 Å beyond the sheet's outer plane of atoms, with 4 P at 2.20, 2.29 and 2.40 (×2) Å. The sheet bends by 0.3 Å across the cell.", "largest_moments_μB": ["Ni 0.80"], "Bader_charges_e": ["P -0.18", "Ni +0.28"], "one_electron_levels_in_the_gap_eV": {"HSE06": ["0.18: up, filled, 93% on P, 7% on Ni", "0.80: up, filled, 88% on P, 13% on Ni", "0.00: down, filled, 85% on P, 15% on Ni", "0.55: down, filled, 81% on P, 19% on Ni"], "r²SCAN+rVV10 with spin–orbit coupling": ["0.05: filled", "0.19: filled", "0.38: filled", "0.84: filled"]}, "charge_correction_eV": 0.61, "nearest_atoms": ["P 0.00 0.91 2.08", "Ni 0.00 -1.16 1.32", "P 1.76 1.96 1.30", "P -1.76 1.96 1.30", "P 0.00 -0.73 -0.93", "P 1.57 -2.85 0.69", "P -1.58 -2.85 0.69", "P 3.19 0.27 1.09", "P -3.19 0.27 1.09", "P 0.00 -4.37 0.74", "P 1.70 -2.05 -1.37", "P -1.70 -2.05 -1.36", "P 1.60 2.56 -0.85", "P -1.61 2.56 -0.85"]}], "lowest_neutral_shapes_of_the_search": [{"method": "r²SCAN+rVV10, roughly, in the small cell", "above_the_lowest_eV": 0.0, "net_spin_μB": 0, "structure": "One Ni lies 0.96 Å beyond the sheet's outer plane of atoms, in a hollow, with 3 P at 2.10 and 2.16 (×2) Å."}, {"method": "r²SCAN+rVV10, roughly, in the small cell", "above_the_lowest_eV": 0.34, "net_spin_μB": 0, "structure": "One Ni lies 0.24 Å beyond the sheet's outer plane of atoms, in a hollow, with 4 P at 2.06, 2.21 and 2.28 (×2) Å. Of the host's atoms, these have drawn apart: P–P from 2.25 to 2.81 Å. The sheet bends by 0.2 Å across the cell."}, {"method": "r²SCAN+rVV10, roughly, in the small cell", "above_the_lowest_eV": 0.9, "net_spin_μB": 2, "structure": "One P lies 0.84 Å outwards and 0.55 Å sideways from a site of P, with 1 Ni at 2.17 Å and 2 P at 2.18 Å. From it, that site's other neighbours are 1 P at 3.27 Å. One Ni lies 0.33 Å beyond the sheet's outer plane of atoms, in a hollow, with 4 P at 2.17, 2.26 and 2.31 (×2) Å. The sheet bends by 0.2 Å across the cell."}], "run_times": ["r²SCAN+rVV10 single point in our DFT code (48 atoms): 12 s on 4 vCPUs (AMD EPYC).", "r²SCAN+rVV10 rough relaxations of the search, up to eight in turn, in our DFT code, 20 runs (49 atoms): 59 to 5,876 s each on 4 vCPUs (AMD EPYC, Intel Xeon).", "relaxations with a learned potential, and not DFT (49 atoms): 3 s on one shared H100.", "relaxations with the learned potential PET-MAD, and not DFT (49 atoms): 124 s on 16 vCPUs (AMD EPYC).", "r²SCAN+rVV10 single point in our DFT code, 5 runs (144 to 145 atoms): 32 to 157 s each on 16 vCPUs (AMD EPYC).", "r²SCAN+rVV10 relaxation in our DFT code, 12 runs (145 atoms): 116 to 885 s each on 16 vCPUs (AMD EPYC, Intel Xeon).", "HSE06 single point in our DFT code (144 atoms): 13 s on one H200.", "HSE06 relaxation in our DFT code, 10 runs (145 atoms): 14 to 36 s each on one H200.", "HSE06 relaxation in our DFT code (145 atoms): 838 s on 16 vCPUs (Intel Xeon).", "HSE06 search for a lower electronic state in our DFT code, 4 runs (145 atoms): 36 to 72 s each on one H200.", "screened hybrid single point in our DFT code (144 atoms): 35 s on one H200.", "screened hybrid single point with a search for a lower electronic state in our DFT code, 4 runs (145 atoms): 40 to 123 s each on one H200.", "rev-vdW-DF2 single point in our DFT code (144 atoms): 20 s on 16 vCPUs (AMD EPYC).", "rev-vdW-DF2 relaxation with a search for a lower electronic state in our DFT code, 5 runs (145 atoms): 134 to 243 s each on 16 vCPUs (AMD EPYC, Intel Xeon).", "r²SCAN+rVV10 search for a lower electronic state in our DFT code, 3 runs (145 atoms): 154 to 292 s each on 16 vCPUs (AMD EPYC).", "r²SCAN+rVV10 spin–orbit single point in our DFT code (144 atoms): 10 s on one H100.", "r²SCAN+rVV10 spin–orbit single point with a search for a lower electronic state in our DFT code, 3 runs (145 atoms): 17 to 25 s each on one H200.", "r²SCAN+rVV10 single point in our DFT code (256 atoms): 11 s on one H200.", "r²SCAN+rVV10 relaxation in our DFT code, 3 runs (257 atoms): 21 to 32 s each on one H200.", "HSE06 search for a lower electronic state in our DFT code (145 atoms): 1,190 s on 32 vCPUs (Intel Xeon).", "screened hybrid single point with a search for a lower electronic state in our DFT code (145 atoms): 1,141 s on 32 vCPUs (Intel Xeon)."]}